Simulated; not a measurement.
{"formula": "CaSbF5", "space_group": "C2/c", "property": "refractive index and optical absorption", "method": {"name": "r²SCAN by independent particles, moved to HSE06's gap, without excitons, local fields, phonons or spin–orbit coupling", "program": "dft", "known_error": "In our tests on 54 crystals with direct gaps over 1.2 eV, it missed the refractive index measured below the gap by 3% on average, while Abbe numbers were about a quarter too high, and absorption near the edge was often only half the measured."}, "notes": ["If p, d or f levels of Sb form a band edge, spin–orbit coupling mixes them, which can shrink the spread between polarisations.", "The onsets rest on HSE06's gap, which is too narrow in such halides, and leave out excitons, which lower a real edge and so take back part of that error. In our tests on five, that gap lay from 1.5 eV under the measured edge of absorption to 0.3 above it.", "Coordinates of k are in the reciprocal axes of the conventional cell.", "The remaining notes are on the crystal's structure and ground state.", "The gap of a halide in r²SCAN is typically 25 to 35% too narrow, by our tests."], "values": {"refractive_index_at_long_wavelengths": 1.6, "electronic_permittivity": 2.56, "refractive_index_at_589_nm": 1.64, "refractive_index_at_589_nm_by_polarisation": {"perpendicular to the bc plane": 1.61, "along b": 1.63, "along c": 1.67}, "birefringence_at_long_wavelengths": 0.033, "birefringence_at_589_nm": 0.061, "abbe_number": 22, "onset_of_direct_absorption_at_1_per_μm_eV": 4.04, "onset_above_band_gap_eV": 0.0, "onset_of_direct_absorption_at_10_per_μm_eV": 4.19, "direct_absorption_at_589_nm_per_μm": 0, "efficiency_of_an_ideal_solar_cell_0.5_μm_thick_by_direct_absorption_percent": 0.0}, "structure": {"cell": {"a": 9.559, "b": 7.002, "c": 8.188, "beta": 114.83}, "sites": [["Ca", "4e", 0, 0.4687, 0.25], ["Sb", "4a", 0, 0, 0], ["F", "4e", 0, 0.1317, 0.25], ["F", "8f", 0.0108, 0.3111, 0.9615], ["F", "8f", 0.2454, 0.0269, 0.6304]], "relaxed_in": "r²SCAN", "starting_structure": "a calculated one from the Materials Project"}, "ground_state": {"method": "r²SCAN", "program": "dft", "energy_above_hull_meV_per_atom": 164, "magnetic_order": "none"}, "notes_on_the_results": {"notes": ["Every transition is moved up by 0.86 eV, which makes the least direct gap 4.04 eV, as in HSE06. That is also its band gap.", "The transition across r²SCAN's least direct gap, at a point near k = (0, 0.5, 0), is allowed: its Kane energy 2|p|²/m is 1.10 eV, as a mean over polarisations.", "Some polarisation reaches 1 per μm at 4.04 eV, and at 5.69 eV all of them do, a spread of 1.65 eV. The first polarisation lies along c and the last perpendicular to the bc plane, 90° apart.", "Up to 11 eV, the mean ε₂, smoothed by 0.1 eV, has 5 peaks, of which the lowest in energy and the most prominent are 1.6 at 4.4 eV, 3.0 at 7.1 eV, 1.9 at 9.5 eV and 2.2 at 10.6 eV.", "The remaining notes are on the crystal's structure and ground state.", "Another structure of this formula, one from the Materials Project in space group Cmcm, lies 153 meV per atom below the crystal."]}, "run_times": {"this_property": ["HSE06 single point with band energies (14 atoms, 30 k-points, bands at 5 k-points): 58 s on 16 vCPUs (Intel Xeon).", "r²SCAN single point with independent-particle optics (14 atoms, 75 k-points, 120 bands, k·p interpolation between the k-points): 78 s on 4 vCPUs (Intel Xeon).", "r²SCAN single point with independent-particle optics (14 atoms, 75 k-points, 1 k-point for the optics, 35 empty bands): 30 s on 4 vCPUs (Intel Xeon).", "Together these used 23 vCPU-minutes."]}}